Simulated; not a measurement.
{"formula": "Mg4CuGa5", "space_group": "I4", "property": "Bader charges", "method": {"name": "r²SCAN, with Bader's analysis of the density", "program": "our DFT code", "known_error": "In our tests on over 100 crystals, our DFT code's and VASP's mean charges of an element differed by 0.01 e in the median, and by about 0.3 e at most, in perchlorates, where our DFT code's match a calculation with all the electrons."}, "notes": ["Sites are numbered by element in the order of the structure's list, and are given only where an element's atoms differ by 0.05 e or more.", "A Bader charge is not an oxidation state: in a salt it's usually smaller, and in an alloy it also counts how the atoms share the space.", "Our own script averages the atoms' charges, and gives any maximum of the density on a bond between two like atoms of a non-metal or metalloid to those atoms.", "Electrons between the atoms, as in an electride, count as an atom's unless the density has a maximum there."], "values": {"mean_charges_e": {"Mg": 1.52, "Cu": -1.0, "Ga": -1.01}, "charges_of_unlike_sites_e": {"Ga1": -0.87, "Ga2": -1.05}, "mean_basin_volumes_Å3": {"Mg": 7.6, "Cu": 20.6, "Ga": 28.1}}, "structure": {"cell": {"a": 8.018, "c": 5.96}, "sites": [["Mg", "8c", 0.0485, 0.3083, 0], ["Cu", "2a", 0, 0, 0.1846], ["Ga", "2a", 0, 0, 0.7865], ["Ga", "8c", 0.0686, 0.2223, 0.4764]], "relaxed_in": "r²SCAN", "starting_structure": "a calculated one from the Alexandria database"}, "ground_state": {"method": "r²SCAN", "program": "our DFT code", "energy_above_hull_meV_per_atom": 100, "magnetic_order": "none"}, "run_times": {"this_property": ["Our DFT code, r²SCAN single point with Bader charges (10 atoms, 500 k-points): 44 s on 4 vCPUs (Intel Xeon)."]}}